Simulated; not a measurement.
{"formula": "Sr2SiSe4", "space_group": "P2_1/m", "property": "refractive index and optical absorption", "method": {"name": "r²SCAN+rVV10 by independent particles, moved to HSE06's gap, without excitons, local fields, phonons or spin–orbit coupling", "program": "dft", "known_error": "In our tests on 54 crystals with direct gaps over 1.2 eV, it missed the refractive index measured below the gap by 3% on average, while Abbe numbers were about a quarter too high, and absorption near the edge was often only half the measured."}, "notes": ["The onsets share the error of HSE06's gap. In our tests on 150 semiconductors to which it gave 1 to 4 eV, HSE06 missed the measured gap by 0.3 eV on average, and was up to about 1 eV too narrow in ionic ones.", "The remaining notes are on the crystal's structure and ground state.", "The gap in r²SCAN+rVV10 is typically 20 to 30% too narrow, by our tests."], "structure": {"cell": {"a": 6.883, "b": 6.933, "c": 8.482, "beta": 108.1}, "sites": [["Sr", "2e", 0.2237, 0.25, 0.0531], ["Sr", "2e", 0.2669, 0.25, 0.5685], ["Si", "2e", 0.7793, 0.25, 0.2009], ["Se", "2e", 0.5873, 0.25, 0.3757], ["Se", "2e", 0.6071, 0.25, 0.9261], ["Se", "4f", 0.003, 0.0035, 0.7389]], "relaxed_in": "r²SCAN+rVV10", "starting_structure": "a calculated one from the Alexandria database"}, "values": {"refractive_index_at_long_wavelengths": 2.31, "electronic_permittivity": 5.34, "refractive_index_at_589_nm": 2.42, "refractive_index_at_589_nm_by_polarisation": {"along b": 2.41, "perpendicular to the bc plane": 2.41, "along c": 2.45}, "birefringence_at_long_wavelengths": 0.04, "birefringence_at_589_nm": 0.04, "abbe_number": 16, "onset_of_direct_absorption_at_1_per_μm_eV": 3.48, "onset_above_band_gap_eV": 0.37, "onset_of_direct_absorption_at_10_per_μm_eV": 4.03, "direct_absorption_at_589_nm_per_μm": 0, "efficiency_of_an_ideal_solar_cell_0.5_μm_thick_by_direct_absorption_percent": 1.9}, "ground_state": {"method": "r²SCAN+rVV10", "program": "dft", "energy_above_hull_meV_per_atom": 0, "magnetic_order": "none"}, "notes_on_the_results": {"notes": ["Every transition is moved up by 0.47 eV, which makes the least direct gap 3.18 eV, as in HSE06. The band gap in HSE06 is 3.11 eV, and without phonons nothing is absorbed between the two.", "The transition across r²SCAN+rVV10's least direct gap, at Γ, is allowed: its Kane energy 2|p|²/m is 1.24 eV, as a mean over polarisations.", "Direct absorption that is under 1 per μm, but can still matter in a thick piece, begins at the least direct gap of 3.18 eV.", "Some polarisation reaches 1 per μm at 3.19 eV, and at 3.76 eV all of them do, a spread of 0.57 eV. The first polarisation lies along b and the last at 13° from c, 90° apart.", "Up to 10 eV, the mean ε₂, smoothed by 0.1 eV, has a peak of 9.2 at 7.0 eV.", "Sunlight (AM1.5G) offers 1.3 mA/cm² above the band gap of 3.11 eV, of which a film 500 nm thick on a mirror, with no reflection at its front, absorbs 0.7 by direct transitions. With only the radiative loss of a perfect absorber with that gap, a film's efficiency would be 1.9%."]}, "run_times": {"this_property": ["HSE06 single point with band energies (14 atoms, 24 k-points, bands at 5 k-points): 33 s on 16 vCPUs (AMD EPYC).", "r²SCAN+rVV10 single point with independent-particle optics, 2 runs (14 atoms, 48 k-points): 44 s (1 k-point for the optics, 50 empty bands) and 14 min (89 empty bands, k·p interpolation between the k-points) on 4 vCPUs (AMD EPYC).", "Together these used 66 vCPU-minutes."]}}